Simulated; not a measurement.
{"formula": "Mg6AgAu", "space_group": "P-6m2", "property": "plasma frequency and Fermi velocity", "method": {"name": "r²SCAN", "program": "The DFT code and BoltzTraP2 26.3.1", "known_error": "In our tests on 28 metals, its plasma frequencies missed the measured ones by 13% in the median and were mostly too high, most of all in the magnets Fe and FeSn, at 1.7 and 2.6 times the measured."}, "notes": ["BoltzTraP2 interpolated the bands from 728 irreducible k-points. The sums over the Fermi surface are at 300 K, without spin–orbit coupling. The plasma frequency is Drude's, unscreened. All electrons are taken to have one mean free path λ, which isn't calculated. Correlations that make electrons heavier are left out."], "structure": {"cell": {"a": 6.087, "c": 4.822}, "sites": [["Mg", "3j", 0.4941, 0.5059, 0], ["Mg", "3k", 0.8382, 0.1618, 0.5], ["Ag", "1a", 0, 0, 0], ["Au", "1d", "1/3", "2/3", 0.5]], "relaxed_in": "r²SCAN", "starting_structure": "a calculated one from the Open Quantum Materials Database"}, "values": {"plasma_frequency_eV": 6.87, "rms_fermi_velocity_1e5_m_per_s": 10.8, "resistivity_times_mean_free_path_1e-16_ohm_m2": 11.6, "lowest_plasma_frequency_eV": 6.79, "highest_plasma_frequency_eV": 7.03, "resistivity_times_mean_free_path_along_best_axis_1e-16_ohm_m2": 11.2, "resistivity_times_mean_free_path_along_worst_axis_1e-16_ohm_m2": 11.9}, "ground_state": {"method": "r²SCAN", "program": "dft", "energy_above_hull_meV_per_atom": 44, "magnetic_order": "none"}, "notes_on_the_results": {"notes": ["The plasma frequency is 6.79 eV in the ab plane and 7.03 along c, with a root mean square of 6.87. On their own k-mesh, these sums have 0.30 states per eV and atom at the Fermi level.", "The resistivity times λ is 11.9 × 10⁻¹⁶ Ω m² in the ab plane and 11.2 along c, with a harmonic mean of 11.6."]}, "run_times": {"this_property": ["r²SCAN single point with band energies, 2 runs (8 atoms, 392 k-points): 21 s (bands at 60 k-points) and 24 s (bands at 128 k-points) on 4 vCPUs (AMD EPYC).", "r²SCAN single point with band energies, 5 runs (8 atoms, 392 k-points): from 13 s (bands at 270 k-points) to 20 s (bands at 320 k-points) on 16 vCPUs (AMD EPYC), summing to 87 s.", "BoltzTraP2, band interpolation and Boltzmann transport, 4 runs (8 atoms): from 10 s (6 bands, 128 irreducible k-points) to 15 s (7 bands, 728 irreducible k-points) on 4 vCPUs (AMD EPYC), summing to 50 s.", "Together these used 30 vCPU-minutes."]}}